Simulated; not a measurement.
{"formula": "MgCdTe2", "space_group": "P3m1", "property": "surface energy and band edges", "of": {"face": "(1 0 -1 1)", "terminations": ["Mg, with Te at 1.58 Å beneath it as cut", "Cd, with Te at 0.71 Å beneath it as cut"]}, "method": {"name": "r²SCAN+rVV10 on a slab", "program": "dft"}, "notes": ["The cut breaks 5.2 Mg–Te (2.79 Å) and 2.6 Cd–Te (2.82 Å) bonds per nm², for the two new faces together.", "The slab's two sides differ, so its energy and stress are their means, and any pair of numbers is in the order of the terminations.", "The slab is bare and stoichiometric. A learned potential (PET-OMat) chose its cut.", "The values leave out spin–orbit coupling.", "The remaining notes are on the crystal's structure and ground state.", "The gap in r²SCAN+rVV10 is typically 20 to 30% too narrow, by our tests.", "With spin–orbit coupling a gap in r²SCAN+rVV10 is usually too narrow, so it needn't be nearer the real one than the gap without."], "caution": "Some of these results are doubtful; see the notes after them.", "values": {"mean_surface_energy_J_per_m2": null, "ionisation_energy_eV": null, "electron_affinity_eV": null}, "structure": {"cell": {"a": 4.584, "c": 7.483}, "sites": [["Mg", "1a", 0, 0, 0], ["Cd", "1b", "1/3", "2/3", 0.4951], ["Te", "1a", 0, 0, 0.6266], ["Te", "1b", "1/3", "2/3", 0.1175]], "relaxed_in": "r²SCAN+rVV10", "starting_structure": "a calculated one from the Alexandria database", "slab": {"atoms": 24, "thickness_A": 21.0, "surface_cell": {"a": 4.58, "b": 8.78, "gamma": 74.9}}}, "ground_state": {"method": "r²SCAN+rVV10", "program": "dft", "energy_above_hull_meV_per_atom": 4, "magnetic_order": "none"}, "notes_on_the_results": {"notes": ["As cut, the slab has an electric field inside, from a polar cut or from charge that passes between its sides, and it wasn't relaxed. Another termination of this face needn't have one. Such a field tilts a slab's levels, and makes its energy depend on its thickness. So its figures are unreliable, and none is given as a value."], "on_the_method": {"known_error": "None applies, since it gives no value."}}, "run_times": {"this_property": ["The learned potential PET-OMat, first guess at the structure, which DFT may not use (4 atoms): 10 s on 4 vCPUs (AMD EPYC).", "The learned potential PET-OMat, screening and relaxations of candidate slabs, 4 runs (at most 128 atoms): from 30 s (1 face) to 2.2 min (12 faces) on 16 vCPUs, summing to 4.1 min.", "r²SCAN+rVV10 relaxation in a fixed cell, 4 runs (cell with vacuum): from 19 s (16 atoms, 12 k-points, 5 steps) to 58 s (40 atoms, 9 k-points, 4 steps) on 16 vCPUs (AMD EPYC), summing to 2.6 min.", "r²SCAN+rVV10 single point, 11 runs: from 19 s (24 atoms, 15 k-points, cell with vacuum) to 3.5 min (48 atoms, 42 k-points, cell with vacuum) on 16 vCPUs (AMD EPYC), summing to 13 min.", "r²SCAN+rVV10 single point, 10 runs: from 9 s (4 atoms, 105 k-points) to 1.9 min (4 atoms, 1,596 k-points) on 4 vCPUs (AMD EPYC), summing to 6.3 min.", "r²SCAN+rVV10 single point with band energies, 2 runs (cell with vacuum): 47 s (24 atoms, 15 k-points, bands at 22 k-points) and 1.7 min (40 atoms, 9 k-points, bands at 20 k-points) on 16 vCPUs (AMD EPYC).", "r²SCAN+rVV10 single point with band energies (4 atoms, 75 k-points, bands at 1 k-point): 6 s on 4 vCPUs (AMD EPYC).", "HSE06 single point with band energies (4 atoms, 75 k-points, bands at 1 k-point): 14 s on 16 vCPUs (AMD EPYC).", "HSE06 single point, 2 runs (cell with vacuum): 3.5 min (16 atoms, 6 k-points) and 14 min (28 atoms, 4 k-points) on 16 vCPUs (AMD EPYC).", "Together these used 11 vCPU-hours.", "These runs were for 5 cuts of its faces together."]}}